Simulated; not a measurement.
{"formula": "SeCl4", "space_group": "C2/c", "property": "a calculation that gave no result", "of": "relaxed structure and ground state", "method": {"name": "AM05", "program": "VASP 6.6.1", "in_general": "The crystal is relaxed with density functional theory in VASP, a plane-wave PAW code, using AM05, a GGA functional, with spin. DFT starts from a learned potential's guess (PET-MAD or PET-OMat) where that lies near the starting structure, and from the starting structure too where the guess goes far. A few collinear magnetic orders are tried wherever a moment survives, and the relaxation keeps the starting symmetry unless such an order lowers it. All this is at 0 K, for perfectly ordered crystals, without zero-point energy, spin–orbit coupling, a Hubbard U or long-range dispersion forces. VASP gives the energies, forces and stresses, and our own optimiser moves the atoms and the cell, with the stress corrected for the finite cutoff."}, "notes": ["Its times may leave out other runs that it had begun."], "structure": {"relaxed_in": null, "starting_structure": "a measured one from the Crystallography Open Database", "before_relaxation": {"space_group": "C2/c", "cell": {"a": 16.548, "b": 9.81, "c": 15.029, "beta": 116.95}, "sites": [["Se", "8f", 0.0031, 0.2327, 0.3896], ["Se", "8f", 0.1404, 0.4714, 0.8175], ["Cl", "8f", 0.0012, 0.486, 0.8734], ["Cl", "8f", 0.0019, 0.0126, 0.3757], ["Cl", "8f", 0.1036, 0.2456, 0.0665], ["Cl", "8f", 0.114, 0.2448, 0.5376], ["Cl", "8f", 0.1299, 0.2492, 0.8092], ["Cl", "8f", 0.1309, 0.2475, 0.3143], ["Cl", "8f", 0.2363, 0.4841, 0.7573], ["Cl", "8f", 0.239, 0.4748, 0.9737]]}}, "notes_on_the_results": {"notes": ["The electrons did not reach self-consistency."]}, "run_times": {"this_calculation": ["The learned potential PET-MAD, first guess at the structure, which DFT may not use (40 atoms): 12 s on 4 vCPUs (AMD EPYC).", "VASP, AM05 single point (40 atoms, 9 k-points, spin-polarised, light settings): 23 min on 32 vCPUs (Intel Xeon).", "The learned potential PET-OMat, finite-difference Hessian to precondition DFT's relaxation, 2 runs (40 atoms): 12 to 14 s each on 4 vCPUs (AMD EPYC).", "VASP, AM05 relaxation (40 atoms, 9 k-points, 24 steps): 2.0 h on 32 vCPUs (Intel Xeon).", "VASP, AM05 relaxation, with its SCF unconverged, 2 runs (40 atoms, 3 k-points): 46 min to 2.4 h each on 32 vCPUs.", "VASP, check of an input that wasn't run, unfinished: 1 s on 32 vCPUs (Intel Xeon).", "Together these used 176 vCPU-hours."]}}